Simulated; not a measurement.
{"formula": "K4NaCuO2Se", "space_group": "P4/mmm", "property": "spin–orbit splittings at the band edges", "method": {"name": "r²SCAN with spin–orbit coupling", "program": "dft", "known_error": "In our tests on 11 semiconductors with no atom heavier than tellurium, r²SCAN's split-off energies were typically 5% under the measured ones (in Carrier and Wei, arXiv:cond-mat/0403409), while its gaps are usually too narrow, and its spin splittings have had only one test against measurement (Sakano et al., arXiv:1205.3005)."}, "notes": ["The bands, and so the gap, were made self-consistent with spin–orbit coupling, with no atom moved.", "The crystal has an inversion, which with time reversal keeps every level twofold, so no band's spins are split.", "The remaining notes are on the crystal's structure and ground state.", "r²SCAN binds monovalent Cu in oxides too weakly against divalent Cu and the metal, by about 0.1 eV for each Cu atom in our test against measurement. So it makes Cu₂O unstable against CuO and Cu, though the real one is stable.", "r²SCAN+rVV10 puts Cu's and Ag's filled d levels too high, so such a compound's gap is typically 0.6 to 1.1 eV too narrow, and can close."], "values": {"r²SCAN_gap_without_the_coupling_eV": 1.47, "r²SCAN_gap_with_the_coupling_eV": 1.43, "valence_top_at": "Z", "conduction_bottom_at": "Γ", "valence_spin_splitting_meV": 0, "valence_spin_splitting_coefficient_α_eV_Å": 0, "conduction_spin_splitting_meV": 0, "conduction_spin_splitting_coefficient_α_eV_Å": 0}, "structure": {"cell": {"a": 5.329, "c": 8.046}, "sites": [["K", "4i", 0, 0.5, 0.2516], ["Na", "1a", 0, 0, 0], ["Cu", "1b", 0, 0, 0.5], ["O", "2g", 0, 0, 0.2784], ["Se", "1c", 0.5, 0.5, 0]], "relaxed_in": "r²SCAN+rVV10", "starting_structure": "a calculated one from the Open Quantum Materials Database"}, "ground_state": {"method": "r²SCAN+rVV10", "program": "dft", "energy_above_hull_meV_per_atom": 32, "magnetic_order": "none"}, "notes_on_the_results": {"notes": ["Without the coupling, neither edge is a threefold level that lies clear of the other bands, so no split-off energy is given."]}, "run_times": {"this_property": ["r²SCAN single point, 2 runs (9 atoms): 8 s (36 k-points) and 13 s (245 k-points) on 4 vCPUs (Intel Xeon).", "r²SCAN single point with band energies, 3 runs (9 atoms, 36 k-points): from 8 s (bands at 12 k-points) to 20 s (bands at 46 k-points) on 4 vCPUs (Intel Xeon), summing to 40 s.", "r²SCAN+SOC single point with band energies (9 atoms, 36 k-points, with a search for the band edges over many further k-points): 11 s on 16 vCPUs (Intel Xeon).", "Together these used 7.0 vCPU-minutes."]}}